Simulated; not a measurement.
{"formula": "Zr2Fe3Si", "space_group": "P6_3/mmc", "property": "dilute substitutional solute", "of": {"solute": "Y"}, "method": {"name": "r²SCAN supercell, relaxed in a fixed cell and corrected for its strain", "program": "dft", "known_error": "In pure non-magnetic metals, plain r²SCAN missed 22 measured heats of solution by 0.13 eV on average and up to 0.5, 32 changes of volume by 0.6 Å³ and up to 3.8, with transition metals' the worst, and 18 bindings with a vacancy by 0.07 eV and up to 0.2, and all three heats at saturation were 0.3 to 0.7 eV too high; no compound was checked; no magnet was checked in this functional."}, "notes": ["The remaining notes are on the crystal's structure and ground state.", "r²SCAN can give a metal moments that are too large, or that the real one lacks, and can choose the wrong order."], "values": {"replaces": "Zr", "heat_of_solution_from_its_element_eV": 0.36, "chemical_potential_of_the_replaced_atom_for_that_heat_from_its_element_eV": -0.58, "heat_of_solution_at_saturation_eV": 0.71, "change_of_volume_Å3_per_solute_atom": 4.7, "solute_moment_μB": -0.4}, "structure": {"cell": {"a": 4.982, "c": 8.166}, "sites": [["Zr", "4f", "1/3", "2/3", 0.0631], ["Fe", "6h", 0.8307, 0.6614, 0.25], ["Si", "2a", 0, 0, 0]], "relaxed_in": "r²SCAN", "starting_structure": "a calculated one from the Materials Project"}, "ground_state": {"method": "r²SCAN", "program": "dft", "energy_above_hull_meV_per_atom": 0, "magnetic_order": "ferrimagnetic"}, "notes_on_the_results": {"notes": ["One atom of Y took the place of one of Zr or Si or Fe in a ferrimagnetic supercell of 48 atoms that repeats every 9.6 Å, and the atoms were relaxed in the fixed cell. Each of three unlike sites was calculated.", "Its heat of solution on Zr is 0.36 eV, counted from hcp Y (space group P6_3/mmc, ferromagnetic in r²SCAN, unlike the real metal; the moments lower that metal by about 40 meV per Y atom). That is for the growth of the host that favours the solute most, with a chemical potential, counted from the element at 0 K, of −0.58 eV for Zr, in equilibrium with solid ZrFeSi from the Materials Project and solid ZrFe₅ (structure by analogy). The heat would be 3.23 eV on Si and 3.44 eV on Fe, in the growth that favours each. So those differences needn't be site preferences. The Y prefers the site of Zr to that of Si by 2.95 eV where the host is grown poorest in Zr, and the site of Zr to that of Si by 2.77 eV where it is poorest in Si or Fe. At saturation the heat on Zr is 0.71 eV, with chemical potentials, counted from the elements at 0 K, of −0.35 eV for Y and −0.58 eV for Zr, in equilibrium with solid ZrFeSi from the Materials Project, solid ZrFe₅ (structure by analogy) and solid Y₅Si₃ from the Materials Project. That heat depends on how stable solid ZrFe₅ really is, for which only a predicted structure was used. The higher the heat at saturation, the less dissolves.", "With the Y on Zr, relaxing moves the nearest atoms: 9 Fe by 0.03 Å outwards; 3 Si by 0.03 Å outwards; 4 Zr by 0.01 Å outwards. The Y stays on the site, and as nearest neighbours has 9 Fe at 2.95 Å, 3 Si at 2.95 Å and 4 Zr at 3.05 to 3.07 Å. By the cell's stress and the host's bulk modulus, each atom of Y would swell the crystal by 4.7 Å³, or 32% of a mean atom's volume. The Y has a moment of 0.36 μB, against the host's. It changes the crystal's net moment by −0.30 μB.", "On Si the Y would change the volume by +16.5 Å³, has a moment of 0.16 μB against the host's, and has 6 Fe at 2.61 Å and 6 Zr at 3.03 Å. On Fe it would change the volume by +17.9 Å³, has a moment of 0.16 μB against the host's, and has 4 Fe at 2.50 to 2.68 Å, 2 Si at 2.73 Å and 6 Zr at 3.01 Å.", "No site between the atoms was calculated. Each cell was relaxed again after the Y had been pushed 0.3 Å off its place, so that no symmetry could hold it. That gained no more than 0.02 eV. A lower form may still have been missed. Zero-point motion and the entropy of vibrations are left out."]}, "run_times": {"this_property": ["Choice of a supercell: 3 s on 16 vCPUs (AMD EPYC).", "r²SCAN single point (12 atoms, 864 k-points, spin-polarised): 66 s on 4 vCPUs (AMD EPYC 9R45).", "r²SCAN single point, 5 runs (spin-polarised): from 27 s (12 atoms, 864 k-points) to 4.8 min (48 atoms, 6×6×6 k-mesh) on 16 vCPUs (AMD EPYC), summing to 12 min.", "r²SCAN relaxation in a fixed cell, 9 runs (48 atoms, 3×3×3 k-mesh, spin-polarised): from 45 s (4 steps) to 2.4 min (5 steps) on 16 vCPUs (AMD EPYC), summing to 13 min.", "Together these used 6.9 vCPU-hours.", "Its runs, timed or not, include those on the perfect crystal, but not any shared ones behind its elements' energies and its competing phases."]}}